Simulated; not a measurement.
{"formula": "Dy2O3", "space_group": "Ia-3", "property": "a dopant's or impurity's charge states, levels and formation energy", "of": {"defect": "Be on Dy's site", "site": ["Dy", "8a", 0, 0, 0]}, "series": ["Guests on Dy's site in Dy2O3 (Ia-3)", "Be on Dy's site in different crystals"], "results": {"r²SCAN": {"method": {"name": "r²SCAN supercell at one k-point, searched from several starting structures in PBEsol, corrected for its size, and set against HSE06's band edges, with the energies of the states that are stable or nearly so from a larger supercell of 160 atoms", "program": "VASP 6.6.1 for the supercells and the alignment of the band edges, and our DFT code for the host's permittivities, gap in HSE06 and competing phases, with our own scripts for the search, the relaxations and the size correction", "known_error": "As it's run here, 23 levels of single acceptors were 0.20 eV from measured ones on average, or 48% of their mean depth, and mostly too deep. It gave no value for 1 more, which may be the harder ones. The tests of the method as it's run here weren't blind: the calculation, and our rules for which values count, were refined after results on those cases had been seen, though nothing was fitted to them. With earlier builds and no larger supercell, a blind test missed our pass mark on 15 acceptors, whose depths were 0.20 eV from measured ones on average (75% of the mean depth), and mostly too large. Localised holes have come out as much as 0.8 eV too deep, which for Zn in Ga₂O₃ was 108% of the measured depth. Formation energies were checked only for 8 interstitial 3d metals in Si, and were 0.43 eV (16%) from measured ones on average, and mostly too low.", "formation_energies": "They are VASP's, all lowered by 0.22 eV, which is our DFT code's difference from it on single points at a charge of −1, each with its own elements. That is because VASP's PAW files here are lighter. For these runs in our DFT code, VASP's structures were stretched evenly by 0.67% in length, to its own lattice for this crystal."}, "values": {"host_band_gap_in_HSE06_eV": 5.45, "stable_charges": null, "transition_levels": [{"charges": "+3/+2", "above_valence_band_eV": 0.73, "below_conduction_band_eV": 4.72}, {"charges": "+2/+1", "above_valence_band_eV": null, "below_conduction_band_eV": null}, {"charges": "+1/0", "above_valence_band_eV": null, "below_conduction_band_eV": null}, {"charges": "0/-1", "rests_on": "the carrier's orbital in the distorted cell without it, which avoids self-interaction", "above_valence_band_eV": 1.48, "below_conduction_band_eV": 3.97, "kind": "hole localised at the defect"}], "formation_energy_with_fermi_level_at_valence_band_top_eV": {"+3": 1.13, "+2": 1.86, "+1": null, "0": 3.66, "-1": 5.14}, "formation_energy_with_fermi_level_in_mid_gap_eV": 2.41, "growth_for_these_energies": {"favours_the_defect": "most", "chemical_potentials_from_elements_at_0_K_eV": {"Be": -4.85, "Dy": -7.83}, "in_equilibrium_with": ["O₂ gas at 1000 K and 1 bar", "solid BeO from the Materials Project"]}, "unpaired_electrons_outside_4f_shells": {"+3": 0, "+2": 1, "+1": 0, "0": 1, "-1": 0}, "capture_of_a_carrier": {"charge_before": 0, "captures": "electron", "zero_phonon_line_eV": 3.97, "relaxation_energy_eV": 1.11, "mean_phonon_energy_meV": 46, "huang_rhys_factor": 24.1, "classical_barrier_to_nonradiative_capture_eV": 1.84, "emission_peak_if_radiative_eV": 2.86, "emission_width_at_300_K_eV": 0.63}}, "bader_charges": {"method": "Bader's partition of r²SCAN's density in our DFT code, on VASP's structures and spins, in units of e. They are usually much smaller than formal charges. For these runs in our DFT code, VASP's structures were stretched evenly by 0.67% in length, to its own lattice for this crystal.", "by_the_cell's_charge": {"+3": {"guest": 1.76, "atom_that_it_replaces": 2.17, "nearest_neighbours": [{"element": "O", "count": 4, "mean_charge": -1.21, "in_the_perfect_crystal": -1.44}]}, "+2": {"guest": 1.76, "atom_that_it_replaces": 2.17, "nearest_neighbours": [{"element": "O", "count": 4, "mean_charge": -1.27, "in_the_perfect_crystal": -1.44}]}, "−1": {"guest": 1.75, "atom_that_it_replaces": 2.17, "nearest_neighbours": [{"element": "O", "count": 3, "mean_charge": -1.56, "in_the_perfect_crystal": -1.44}]}}}, "second_code": {"method": "Our DFT code repeated the stable states in r²SCAN as single points on VASP's structures and spins, with its own PAW files and its own energies of the elements. It then searched each for a lower electronic state, with the spin free and the atoms held. The structures, the band edges, any change in a larger supercell and any hydrogen-like estimate are taken from the first calculation, so those aren't checked. For these runs in our DFT code, VASP's structures were stretched evenly by 0.67% in length, to its own lattice for this crystal. For a localised carrier only the closed shell at its structure was repeated, since its energy is taken from that.", "levels_above_valence_band": {"(+3/+2)": {"VASP_eV": 0.73, "dft_eV": 0.79, "difference_as_percent_of_the_gap": 1.0}, "(0/−1)": {"VASP_eV": 1.48, "dft_eV": 1.45, "difference_as_percent_of_the_gap": -0.5}}, "formation_energy_from_the_elements_in_mid_gap": {"VASP_eV": 5.61, "dft_eV": 5.39, "difference_as_percent": -4.0}, "search_by_charge": {"+3": "It found no state more than 0.05 eV lower.", "+2": "It found no state more than 0.05 eV lower.", "−1": "It found no state more than 0.05 eV lower."}}, "g0w0": {"method": "Our DFT code ran G₀W₀ from r²SCAN, without spin–orbit coupling, on the host's own cell, with a k-mesh of 2×2×2, and on the defect's closed shells, with the supercell's 80 sites and one k-point. A closed shell's quasiparticle gives the level with the atoms held, and our own code corrects that for the cell's size, taking its charge as a point. VASP's energy of the relaxation that follows is added where an electron leaves, and subtracted where one arrives. A level that takes several electrons at once is the mean of its steps. These levels weren't converged in the cell's size or checked against measurements, and a d or f level can depend strongly on the functional from which G₀W₀ starts.", "host's_gap_eV": 5.9, "levels": {"(+3/+2)": {"r²SCAN's_level_as_percent_of_HSE06's_gap": 13, "G₀W₀'s_level_above_its_valence_band_eV": 1.11, "as_percent_of_its_gap": 19, "steps": [{"from_charge": 3, "to_charge": 2, "G₀W₀'s_level_with_the_atoms_held_eV": 4.19, "r²SCAN's_relaxation_energy_eV": 3.08, "change_in_a_larger_supercell_eV": 0.01}]}}}}, "HSE06": {"method": {"name": "HSE06 supercell at one k-point, with the atoms relaxed from where r²SCAN left them after a search in PBEsol, and corrected for its size, with r²SCAN's changes of energy in a larger supercell of 160 atoms", "program": "Our DFT code, after the semilocal runs in VASP 6.6.1, with our own scripts for the search, the relaxations and the size correction", "known_error": "As it's run here, 22 levels of single acceptors were 0.12 eV from measured ones on average, or 29% of their mean depth. It gave no value for 2 more, which may be the harder ones. The tests of the method as it's run here weren't blind: the calculation, and our rules for which values count, were refined after results on those cases had been seen, though nothing was fitted to them. It usually binds a localised hole less deeply than the study in r²SCAN does."}, "values": {"host_band_gap_eV": 5.46, "stable_charges": null, "transition_levels": [{"charges": "+3/+1", "above_valence_band_eV": null, "below_conduction_band_eV": null}, {"charges": "+1/-1", "above_valence_band_eV": null, "below_conduction_band_eV": null}]}}, "DD-RSH-CAM": {"method": {"name": "DD-RSH-CAM supercell at one k-point, with the atoms relaxed from where r²SCAN left them after a search in PBEsol, and corrected for its size, with r²SCAN's changes of energy in a larger supercell of 160 atoms", "program": "Our DFT code, after the semilocal runs in VASP 6.6.1, with our own scripts for the search, the relaxations and the size correction", "known_error": "As it's run here, 20 levels of single acceptors were 0.53 eV from measured ones on average, or 122% of their mean depth, and mostly too deep. We count that as a miss. It gave no value for 4 more, which may be the harder ones. The tests of the method as it's run here weren't blind: the calculation, and our rules for which values count, were refined after results on those cases had been seen, though nothing was fitted to them. Localised holes have come out over 1 eV too deep, which for Li in MgO is over 150% of the measured depth."}, "values": {"host_band_gap_eV": 6.73, "stable_charges": null, "transition_levels": [{"charges": "+3/+2", "above_valence_band_eV": 1.94, "below_conduction_band_eV": 4.79}, {"charges": "+2/0", "above_valence_band_eV": null, "below_conduction_band_eV": null}, {"charges": "0/-1", "above_valence_band_eV": 2.39, "below_conduction_band_eV": 4.33}], "capture_of_a_carrier": {"charge_before": 0, "captures": "electron", "zero_phonon_line_eV": 4.33, "relaxation_energy_eV": 1.31, "mean_phonon_energy_meV": 46, "huang_rhys_factor": 28.8, "classical_barrier_to_nonradiative_capture_eV": 1.74, "emission_peak_if_radiative_eV": 3.02, "emission_width_at_300_K_eV": 0.68}}}}, "formation_energy_from_the_elements_in_mid_gap": {"about": "The guest comes from its element at 0 K, and any atom that it replaces returns to its own, so no compound limits their chemical potentials. The Fermi level is in the middle of HSE06's gap, and each method has its own lowest charge there. The elements have r²SCAN's structures and magnetic orders in each method, but for weak moments and moves worth under 0.05 eV, and any change that r²SCAN found in a larger supercell is added in each. Unless it's noted otherwise, the r²SCAN and rev-vdW-DF2 values are VASP's, shifted by our DFT code's difference from it on single points in r²SCAN. The HSE06 value comes from the same code and supercells as its levels, with no dispersion forces. The rev-vdW-DF2 value comes from single points in VASP on r²SCAN's structures and spins, at each charge within 0.5 eV of the lowest in r²SCAN. HSE06's and rev-vdW-DF2's formation energies haven't been checked against measurements. The shift of VASP's values is 0.22 eV downwards. The 4f electrons of Dy are held in the core, in the metal too, which may move all these values alike by some tenths of an eV.", "r²SCAN": {"program": "VASP, shifted towards our DFT code", "charge": -1, "energy_eV": 5.39}, "HSE06": {"no_value": "It isn't settled in this method."}, "rev-vdW-DF2": {"program": "VASP, shifted towards our DFT code", "charge": -1, "energy_eV": 5.05}, "agreement": {"on_the_sign": "they agree", "spread_eV": 0.34, "spread_as_percent_of_the_mean_size": 7}}, "explaining_quantities": {"about": "These are for the first supercell, and the charges that came out stable, except those whose energy is only an estimate. Each functional relaxes from the last one's structure, and stops once it's predicted to gain under 8 meV more (16 in r²SCAN, after its first step), so distances may be a few hundredths of an Å off its own minimum, or still the last one's. One k-point can split bonds that should be equal, by as much as 6% for a soft centre in a narrow gap, and so a splitting of that size doesn't show a real distortion. A guest's move off its site may be false too. Orbitals are Kohn–Sham ones at the supercell's one k-point, which misses the band edges, and count from that functional's own valence-band top with no correction for the cell's charge, so they aren't transition levels. The nearest atoms needn't all be bonded.", "host_band_edges_on_r²SCAN's_structure_with_the_mean_potentials_aligned": {"r²SCAN": {"valence_band_top_eV": 0.0, "conduction_band_bottom_eV": 4.52}, "HSE06": {"valence_band_top_eV": -0.75, "conduction_band_bottom_eV": 4.7}}, "host_static_permittivity_in_r²SCAN_principal_values": [12.7, 12.7, 12.7], "r²SCAN": {"moments_and_shares": "within VASP's atomic spheres", "nearest_atoms_of_the_replaced_atom_Å": {"O": [2.28, 2.28, 2.28, 2.28, 2.28, 2.28]}, "by_charge": {"+3": {"is_settled": false, "nearest_atoms_Å": {"O": [1.65, 1.65, 1.66, 1.92, 2.76, 2.78]}, "guest_off_its_site_Å": 0.92, "largest_move_of_a_host_atom_Å": 2.04, "the_cell's_moment_μB": 0, "highest_filled_orbital": {"eV": -0.08, "percent_on_the_guest": 0}, "lowest_empty_orbital": {"eV": 2.92, "percent_on_the_guest": 0}}, "+2": {"is_settled": false, "nearest_atoms_Å": {"O": [1.67, 1.68, 1.69, 1.82, 2.69], "Dy": [2.84]}, "guest_off_its_site_Å": 0.84, "largest_move_of_a_host_atom_Å": 1.68, "the_cell's_moment_μB": 1, "moment_on_the_guest_μB": -0.01, "highest_filled_orbital": {"eV": 0.0, "percent_on_the_guest": 0}, "lowest_empty_orbital": {"eV": 0.91, "percent_on_the_guest": 0}}, "0": {"is_settled": false, "nearest_atoms_Å": {"O": [1.6, 1.6, 1.61, 3.26], "Dy": [2.74, 2.8]}, "guest_off_its_site_Å": 1.06, "largest_move_of_a_host_atom_Å": 0.34, "percent_of_the_trapped_carrier_on_the_guest": 0}, "-1": {"is_settled": false, "no_atom_moved_in_this_functional": true, "nearest_atoms_Å": {"O": [1.61, 1.61, 3.29], "Dy": [2.74, 2.8]}, "guest_off_its_site_Å": 1.06, "largest_move_of_a_host_atom_Å": 0.35, "the_cell's_moment_μB": 0, "highest_filled_orbital": {"eV": 0.26, "percent_on_the_guest": 0}, "lowest_empty_orbital": {"eV": 4.91, "percent_on_the_guest": 1}}}}, "HSE06": {"moments_and_shares": "Hirshfeld's and Voronoi's, in our DFT code", "nearest_atoms_of_the_replaced_atom_Å": {"O": [2.28, 2.28, 2.28, 2.28, 2.28, 2.28]}, "by_charge": {"+3": {"is_settled": false, "nearest_atoms_Å": {"O": [1.63, 1.64, 1.9, 2.7, 2.72]}, "guest_off_its_site_Å": 0.9, "largest_move_of_a_host_atom_Å": 2.05, "the_cell's_moment_μB": 0, "highest_filled_orbital": {"eV": -0.07, "percent_on_the_guest": 0}, "lowest_empty_orbital": {"eV": 4.78, "percent_on_the_guest": 1}}, "+1": {"is_settled": false, "nearest_atoms_Å": {"O": [1.7, 1.7, 1.7, 1.77, 2.56], "Dy": [2.91]}, "guest_off_its_site_Å": 0.7, "largest_move_of_a_host_atom_Å": 1.55, "the_cell's_moment_μB": 0, "highest_filled_orbital": {"eV": 0.47, "percent_on_the_guest": 0}, "lowest_empty_orbital": {"eV": 5.13, "percent_on_the_guest": 0}}, "-1": {"is_settled": false, "nearest_atoms_Å": {"O": [1.59, 1.59, 1.61, 3.22], "Dy": [2.76, 2.81]}, "guest_off_its_site_Å": 1.02, "largest_move_of_a_host_atom_Å": 0.35, "the_cell's_moment_μB": 0, "highest_filled_orbital": {"eV": 0.28, "percent_on_the_guest": 0}, "lowest_empty_orbital": {"eV": 5.87, "percent_on_the_guest": 1}}}}, "DD-RSH-CAM": {"moments_and_shares": "Hirshfeld's and Voronoi's, in our DFT code", "nearest_atoms_of_the_replaced_atom_Å": {"O": [2.28, 2.28, 2.28, 2.28, 2.28, 2.28]}, "by_charge": {"+3": {"is_settled": false, "nearest_atoms_Å": {"O": [1.63, 1.9, 2.71, 2.72]}, "guest_off_its_site_Å": 0.91, "largest_move_of_a_host_atom_Å": 2.07, "the_cell's_moment_μB": 0, "highest_filled_orbital": {"eV": -0.08, "percent_on_the_guest": 0}, "lowest_empty_orbital": {"eV": 6.12, "percent_on_the_guest": 0}}, "+2": {"is_settled": false, "nearest_atoms_Å": {"O": [1.61, 1.65, 1.87, 2.68], "Dy": [2.79]}, "guest_off_its_site_Å": 0.91, "largest_move_of_a_host_atom_Å": 1.72, "the_cell's_moment_μB": 1, "moment_on_the_guest_μB": 0.0, "highest_filled_orbital": {"eV": 0.12, "percent_on_the_guest": 0}, "lowest_empty_orbital": {"eV": 4.6, "percent_on_the_guest": 1}}, "0": {"is_settled": false, "nearest_atoms_Å": {"O": [1.58, 1.58, 1.59, 3.25], "Dy": [2.73, 2.79]}, "guest_off_its_site_Å": 1.06, "largest_move_of_a_host_atom_Å": 0.36, "the_cell's_moment_μB": 1, "moment_on_the_guest_μB": 0.0, "highest_filled_orbital": {"eV": 0.16, "percent_on_the_guest": 0}, "lowest_empty_orbital": {"eV": 4.17, "percent_on_the_guest": 1}}, "-1": {"is_settled": false, "nearest_atoms_Å": {"O": [1.58, 1.59, 1.6, 3.23], "Dy": [2.75, 2.81]}, "guest_off_its_site_Å": 1.03, "largest_move_of_a_host_atom_Å": 0.36, "the_cell's_moment_μB": 0, "highest_filled_orbital": {"eV": 0.32, "percent_on_the_guest": 0}, "lowest_empty_orbital": {"eV": 7.17, "percent_on_the_guest": 1}}}}}, "structure": {"host": {"relaxed_in": "r²SCAN", "relaxed_by": "VASP 6.6.1", "cell": {"a": 10.599}, "sites": [["Dy", "8a", 0, 0, 0], ["Dy", "24d", 0.2823, 0, 0.25], ["O", "48e", 0.0986, 0.1412, 0.6295]], "starting_structure": "a calculated one from the Materials Project"}, "defect_in_r²SCAN": {"supercell_vectors_Å": [[0.0, 0.0, -10.599], [0.0, 10.599, 0.0], [10.599, 0.0, 0.0]], "the_16_nearest_atoms_from_the_guest_by_charge_Å": {"+3, not settled": [["O", -0.67, 1.42, 0.5], ["O", -1.19, -1.13, 0.16], ["O", 1.42, -0.75, 0.41], ["O", 0.3, 0.41, -1.85], ["O", 1.46, 1.35, -1.92], ["O", -0.89, 1.12, -2.38], ["Dy", -2.12, 0.13, 1.82], ["Dy", 0.21, -2.49, 1.42], ["O", -0.83, -1.34, 3.07], ["Dy", -2.35, 2.43, -0.79], ["Dy", 0.23, 2.76, 2.09], ["O", 1.58, 1.18, 2.95], ["Dy", 3.16, 0.2, 1.76], ["Dy", 2.96, -2.15, -0.76], ["Dy", -2.42, -2.77, -0.87], ["O", -1.27, 1.51, 3.39]], "+2, not settled": [["O", -1.15, 0.24, -1.19], ["O", -0.7, 0.59, 1.41], ["O", 1.43, 0.58, -0.68], ["O", 0.64, -1.68, 0.29], ["O", 1.09, -2.27, -0.94], ["Dy", 0.11, 1.9, -2.11], ["Dy", -2.48, 1.49, 0.23], ["O", -1.46, -2.31, 1.41], ["Dy", 2.43, -0.69, -2.38], ["O", -1.37, 3.15, -0.83], ["Dy", 2.75, 2.2, 0.25], ["Dy", -2.13, -0.8, 2.85], ["Dy", 0.16, 1.83, 3.15], ["O", 1.19, 3.08, 1.59], ["Dy", -2.79, -0.8, -2.37], ["O", 1.2, 0.73, -3.7]], "0, not settled": [["O", 0.33, -0.61, 1.44], ["O", 0.43, 1.39, -0.66], ["O", 0.07, -1.18, -1.09], ["Dy", 1.69, -2.14, 0.19], ["Dy", 1.31, 0.22, -2.46], ["O", -2.55, 1.44, -1.42], ["O", -2.7, -1.25, 1.42], ["O", 2.93, -0.85, -1.3], ["O", -2.24, 1.93, 1.68], ["Dy", 1.95, 0.24, 2.83], ["O", 2.81, 1.58, 1.26], ["Dy", -1.05, -2.33, 2.42], ["Dy", 1.62, 3.17, 0.24], ["Dy", -1.06, 2.82, -2.06], ["Dy", -1.02, -2.38, -2.72], ["O", 3.21, -1.3, 1.59]], "-1, not settled": [["O", 0.34, -0.63, 1.44], ["O", 0.45, 1.39, -0.68], ["O", 0.07, -1.19, -1.09], ["Dy", 1.69, -2.15, 0.19], ["Dy", 1.32, 0.21, -2.46], ["O", -2.56, 1.45, -1.47], ["O", 2.92, -0.88, -1.31], ["O", -2.71, -1.27, 1.44], ["O", 2.79, 1.57, 1.26], ["Dy", 1.95, 0.23, 2.83], ["O", -2.27, 1.93, 1.75], ["Dy", -1.06, -2.33, 2.43], ["Dy", 1.61, 3.17, 0.26], ["Dy", -1.05, 2.82, -2.06], ["Dy", -1.03, -2.39, -2.72], ["O", 3.2, -1.32, 1.59]]}}}, "notes": {"on all the methods": ["Charges from +3 to −1 were calculated, in a supercell of 80 atoms whose images lie 10.6 Å apart. There, at one mean-value k-point, away from Γ, VASP relaxed 128 defect structures with PBEsol, and then, with r²SCAN, the best at each charge that the defect held. A relaxation stops, often at its first step in the second functional, once it is predicted to gain under 4 meV more in the first or 8 meV in the second (16 after its first step), and that gain is counted. One that runs out of steps may have up to 50 meV left. The size correction (after Kumagai and Oba) uses a static permittivity of 12.7. Of the structures in PBEsol, 60 began from random distortions on the reported site, at charges of +3, +2, +1, 0 and −1, and ten of these came to no usable end. Where PBEsol left other forms near the best there, the lowest few were relaxed in r²SCAN too. Last, seven in PBEsol began from the best structure of a nearby charge. That stage found no clearly lower state that is counted. Each of two sites of Dy had its own search through the charges. The numbers here are for the site Dy1, on which the defect costs least in r²SCAN, to within 0.05 eV, at a charge of 0.", "The levels on the other site are only for information, and are from r²SCAN's energies in the first supercell, counted from HSE06's valence-band top. On Dy2 it costs 0.07 eV more in mid-gap, and has (+3/+2) at 0.74 eV; (+2/0) unsettled at 1.04 eV; (0/−1) at 1.48 eV.", "Only the nearest neighbours are listed, so longer bonds may be left out.", "An element's sites are numbered in the order in which the structure lists them.", "Every value leaves out spin–orbit coupling, which in r²SCAN narrows the host's gap by 0.02 eV (0%).", "The host was relaxed with its symmetry kept. On a coarser k-mesh that both codes took, VASP's gap with the supercell's PAW files differs from our DFT code's in HSE06 by +0.041 eV (+0.7%), and in DD-RSH-CAM by +0.044 eV (+0.7%). The conduction-band bottom is set by our DFT code's gap, so depths below it from VASP's cells would change by as much against VASP's own.", "DD-RSH-CAM's share of exact exchange comes from the electronic permittivity in r²SCAN, and wasn't made self-consistent. Fitted to the screening in the random-phase approximation on r²SCAN's bands, its inverse range is 1.41 Å⁻¹.", "The search can still miss a lower structure. In 91 settled defects of a random sample, twelve further random starting structures at each charge that they held lowered the least energy at some Fermi level by over 0.1 eV in 11, in r²SCAN's first supercell. The median of those falls was 0.4 eV (17% of the gap), and the largest 1.9 eV. Counting unstable charges too, 27 of 424 states fell by over 0.1 eV. This record's values include no such further random structures.", "Our DFT code ran the hybrids, and any G₀W₀, on VASP's lattice, where its own r²SCAN has this crystal under a pressure of 3.3 GPa. ", "To scale any error here, 0.1 eV is 1.8% of this crystal's gap in HSE06. The tests and other runs of ours that the methods' notes cite mostly used earlier builds of the programs."], "on r²SCAN": ["Aligned by the mean electrostatic potential, HSE06's valence-band top lies 0.75 eV below r²SCAN's, and its conduction-band bottom 0.18 eV above r²SCAN's, whose gap is 4.52 eV with the supercell's settings. The 4f electrons of Dy are held in the core, so any band edge, level or trapping that they would bring is left out. Unless it is said below, a deep level stays put while those edges move, so its depth changes by that edge's shift.", "With r²SCAN, VASP also relaxed the states that are stable or nearly so in a larger supercell, of 160 atoms whose images lie 15.0 Å apart, and corrected them likewise. That changed their energies by +0.03 eV at +3, +0.03 eV at +2, 0.00 eV at +1, −0.02 eV at 0 with the hole trapped and +0.02 eV at −1. The results include those changes, while the structures and the relaxation that follows a capture are the first cell's. Any other charge takes the change of the nearest one that was repeated without a trapped carrier. Counting from the valence-band top, the first cell alone gave (+3/+2) at 0.72 eV; (+2/0) unsettled at 0.93 eV; (0/−1) at 1.44 eV.", "The charges' crossing (+2/−1) lies 1.09 eV above the valence-band top. At the level (0/−1) the hole is localised on a single O (one with 3 Dy neighbours). Its energy is taken from the orbital that it empties, in the distorted cell with that orbital filled, since r²SCAN would spread it out, and moves with the valence-band top from r²SCAN to HSE06.", "At a charge of −1, it has 3 O at 1.61 Å, where Dy had 6 O at 2.28 Å (of which 3 O are now 3.29 to 3.46 Å away), and lies 1.1 Å off the site. At a charge of +2, with one unpaired electron and 69% of the atoms' spin on two O, it has 4 O at 1.67 to 1.82 Å, where Dy had 6 O at 2.28 Å (of which 2 O are now 2.69 to 3.07 Å away), and lies 0.8 Å off the site, and one O atom has moved 1.7 Å towards the defect's site, and two O have formed a bond of 1.44 Å. At a charge of +3, it has 4 O at 1.65 to 1.92 Å, where Dy had 6 O at 2.28 Å (of which 2 O are now 2.77 Å away), and lies 0.9 Å off the site, and one O atom has moved 2.0 Å towards the defect's site, and two O have formed a bond of 1.48 Å. At a charge of 0 the defect has the localised hole. 73% of its orbital is on one O. The O's 3 bonds to Dy, of 2.13 to 2.24 Å, lengthen by between 0.12 and 0.15 Å.", "At a charge of 0 the defect can capture an electron from the conduction-band bottom, which frees 3.97 eV. The atoms then move, by 3.0 amu^½ Å in mass-weighted distance, and give 1.11 eV to phonons, so the emission peaks at 2.86 eV. Of that relaxation, 0.32 eV is the correction for the cell's size, mostly for the ions' polarisation beyond it. The motion and its forces are only those within the cell. By the forces that set off that motion, the phonons' mean energy is 46 meV, and so the Huang–Rhys factor is 24. That makes the band 0.53 eV wide at half its height in the cold, and 0.63 eV at 300 K. The two states' parabolas cross 1.8 eV up, which is the classical barrier to capture without light. Any error in HSE06's gap passes into these energies. Stiff modes rule the phonons' mean energy, so the Huang–Rhys factor is a lower bound. In our tests of an earlier version of this method in GaN, emission peaks were 0.15 to 0.9 eV too low, or 4 to 26% of its gap.", "The closed shell at a charge of +1 came out unstable beside a stable open one, from whose structure it may not have been started. So a lower form or spin of it may have been missed, and its energy and levels aren't settled. By this method a hole also traps itself in the perfect crystal, by 0.48 eV, so no more than the rest of its depth binds it to the defect.", "These numbers aren't settled, and are only for information. The charges that came out stable are +3, +2, 0 and −1. With the Fermi level at the valence-band top, the formation energy came out at 2.93 eV at a charge of +1. Counted from the valence-band top, the runs put the level (+2/0) at 0.90 eV.", "O₂ is taken as no richer than at 1000 K and 1 bar, and all else is at 0 K. With the Fermi level less than 0.32 eV below the conduction-band bottom its energy is below zero, so it would form until it had pushed the Fermi level back.", "The level (+3/+2) lies inside r²SCAN's own valence band, and would leave the gap if it moved with that edge to HSE06's. Its structure at a charge of +1 isn't described here, and may differ by bonds that are broken or made. HSE06 often makes so wide a gap too narrow, by a few tenths of an eV or, in the widest, by over 2 eV, so levels may lie further from one edge or both than is given, and one just inside the true gap may be missed. The edges' error also passes into the formation energies of charged states, and of those with a shallow or localised carrier.", "At a charge of +3 or +2, some of the holes are in a bond between the host's own O atoms. In r²SCAN the lowest such bond that we found in the perfect crystal, calculated likewise, has its own level (+2/0) 0.33 eV above the valence-band top. The perfect crystal wasn't tried with several such bonds, which may attract each other, so a level at which a second one forms may still be the host's.", "The chemical potentials rest on energies at 0 K in r²SCAN, by our DFT code, of the elements, the host and any competing phases, each relaxed within its symmetry and searched for lower magnetic states in small cells. Those phases were picked from lists of known and predicted crystals by earlier calculations and learned potentials' estimates, so one may have been missed. Unmeasured cells that seem to be only the host with a little of the guest weren't counted.", "In our DFT code's runs too the 4f electrons of Dy were held in the core, which can put a potential that is counted from the metal some tenths of an eV off.", "Between the charges +3 and +2 this Be's Bader charge changes by only 0.01 e, so the carriers that make that difference probably lie mostly on the host's atoms.", "Between the charges +2 and −1 this Be's Bader charge changes by only 0.01 e, so the carriers that make that difference probably lie mostly on the host's atoms.", "This Be has no valence electron left to give once the defect's charge is −1, so at +3 the further holes are on the host's atoms."], "on HSE06": ["Our DFT code then relaxed the perfect cell and six of the defect's structures in HSE06, on the same lattice. The perfect cell's atoms hardly moved. The valence-band top and the gap of 5.46 eV are HSE06's by our DFT code for the crystal's own cell, whose atoms were relaxed likewise, but on a k-mesh and with its symmetry kept. That widened the gap by 0.01 eV. The 4f electrons of Dy are held in the core, so any band edge, level or trapping that they would bring is left out.", "The study in r²SCAN has these doubts. The closed shell at a charge of +1 came out unstable beside a stable open one, from whose structure it may not have been started. So a lower form or spin of it may have been missed, and its energy and levels aren't settled. By this method a hole also traps itself in the perfect crystal, by 0.48 eV, so no more than the rest of its depth binds it to the defect. The hybrid started only from its structures, so a level beside a charge of +1 isn't settled here either.", "At each structure's end our DFT code searched for a lower electronic state, with the net spin free. The atoms were held in that search, so it can miss a state that is lower only once they have moved. For the states that count it found none more than 0.03 eV lower.", "With r²SCAN, VASP also relaxed the states that are stable or nearly so in a larger supercell, of 160 atoms whose images lie 15.0 Å apart, and corrected them likewise. That changed their energies by +0.03 eV at +3, +0.03 eV at +2, 0.00 eV at +1, −0.02 eV at 0 and +0.02 eV at −1. HSE06 wasn't run in that cell, and its energies at those charges are given the same changes. Any other charge takes the change of the nearest one that was repeated without a trapped carrier. Where its own hole is spread and not trapped, that state takes the change of the one without it.", "As the Fermi level rises through the gap, the defect's charge seems to go from +3 to +1, then −1. (+3/+1) isn't settled, and came out 1.01 eV above the valence-band top and 4.45 eV below the conduction-band bottom. It takes more than one electron at once, but there the charge +2 lies 0.02 eV higher, so near that a negative U isn't shown. (+1/−1) isn't settled, and came out 1.24 eV above the valence-band top and 4.22 eV below the conduction-band bottom. It takes more than one electron at once (negative U), and there the charge 0 lies 0.10 eV higher.", "Counting from the valence-band top, the study from r²SCAN's energies, in HSE06's gap of 5.45 eV on r²SCAN's structure, has (+3/+2) at 0.73 eV; (+2/0) unsettled at 0.90 eV; (0/−1) at 1.48 eV. That study's energy at a charge of 0 isn't plain r²SCAN's, whose self-interaction tends to spread a carrier. The trapped hole's energy is taken from its orbital, as calculated in the same structure without that carrier. Not all of that study's levels are settled.", "At a charge of −1, it has 3 O at 1.60 Å, where Dy had 6 O at 2.28 Å (of which 3 O are now 3.22 to 3.37 Å away), and lies 1.0 Å off the site. At a charge of +1, it has 4 O at 1.70 to 1.77 Å, where Dy had 6 O at 2.28 Å (of which 2 O are now 2.56 to 3.25 Å away), and lies 0.7 Å off the site, and one O atom has moved 1.6 Å towards the defect's site, and two O have formed a bond of 1.47 Å.", "The defect's own relaxation in HSE06 gained 0.13 eV at +3, 0.18 eV at +2, 0.09 eV at +1, 0.03 eV at 0 and 0.03 eV at −1. With self-interaction taken out, the study in r²SCAN traps a hole 1.48 eV from the valence-band top, at a charge of 0. Methods can differ by half an eV or more on such a carrier, even on one structure.", "The following capture's numbers are only for information, and aren't settled, since one of its two states isn't counted as stable. At a charge of 0 the defect can capture an electron from the conduction-band bottom, which frees 4.32 eV. The atoms then move, by 3.3 amu^½ Å in mass-weighted distance, and give 1.20 eV to phonons, so the emission peaks at 3.12 eV. Of that relaxation, 0.30 eV is the correction for the cell's size, mostly for the ions' polarisation beyond it. The motion and its forces are only those within the cell. By the forces that set off that motion, the phonons' mean energy is 45 meV, and so the Huang–Rhys factor is 27. That makes the band 0.55 eV wide at half its height in the cold, and 0.65 eV at 300 K. The two states' parabolas cross 2.0 eV up, which is the classical barrier to capture without light. Any error in HSE06's gap passes into these energies. This capture is at the level (0/−1), 1.14 eV above the valence-band top and 4.32 eV below the conduction-band bottom. That isn't among the levels above, since the state at a charge of 0 misses being stable by 0.10 eV where it comes nearest. In that state, with one unpaired electron and 82% of the atoms' spin on one O, it has 3 O at 1.59 Å, where Dy had 6 O at 2.28 Å (of which 3 O are now 3.22 to 3.32 Å away), and lies 1.0 Å off the site.", "HSE06 often makes so wide a gap too narrow, by a few tenths of an eV or, in the widest, by over 2 eV, so levels may lie further from one edge or both than is given, and one just inside the true gap may be missed.", "At a charge of +3, some of the holes are in a bond between the host's own O atoms. In HSE06 the lowest such bond that we found in the perfect crystal, calculated likewise, has its own level (+2/0) 0.40 eV above the valence-band top. The perfect crystal wasn't tried with several such bonds, which may attract each other, so a level at which a second one forms may still be the host's.", "This Be has no valence electron left to give once the defect's charge is −1, so at +1 and +3 the further holes are on the host's atoms."], "on DD-RSH-CAM": ["Our DFT code then relaxed the perfect cell and six of the defect's structures in DD-RSH-CAM, on the same lattice. The perfect cell's atoms hardly moved. The valence-band top and the gap of 6.73 eV are DD-RSH-CAM's by our DFT code for the crystal's own cell, whose atoms were relaxed likewise, but on a k-mesh and with its symmetry kept. That narrowed the gap by 0.01 eV. The 4f electrons of Dy are held in the core, so any band edge, level or trapping that they would bring is left out. DD-RSH-CAM's share of exact exchange falls from 100% at short range to 25% at long range, which is the inverse of the crystal's electronic permittivity, and is half way between at 0.3 Å.", "The study in r²SCAN has these doubts. The closed shell at a charge of +1 came out unstable beside a stable open one, from whose structure it may not have been started. So a lower form or spin of it may have been missed, and its energy and levels aren't settled. By this method a hole also traps itself in the perfect crystal, by 0.48 eV, so no more than the rest of its depth binds it to the defect. The hybrid started only from its structures, so a level beside a charge of +1 isn't settled here either.", "At each structure's end our DFT code searched for a lower electronic state, with the net spin free. The atoms were held in that search, so it can miss a state that is lower only once they have moved. For the states that count it found none more than 0.03 eV lower.", "With r²SCAN, VASP also relaxed the states that are stable or nearly so in a larger supercell, of 160 atoms whose images lie 15.0 Å apart, and corrected them likewise. That changed their energies by +0.03 eV at +3, +0.03 eV at +2, 0.00 eV at +1, −0.02 eV at 0 and +0.02 eV at −1. DD-RSH-CAM wasn't run in that cell, and its energies at those charges are given the same changes. Any other charge takes the change of the nearest one that was repeated without a trapped carrier. Where its own hole is spread and not trapped, that state takes the change of the one without it.", "As the Fermi level rises through the gap, the defect's charge seems to go from +3 to +2, then 0, then −1. (+3/+2) lies 1.94 eV above the valence-band top and 4.79 eV below the conduction-band bottom. (+2/0) isn't settled, and came out 2.04 eV above the valence-band top and 4.69 eV below the conduction-band bottom. It takes more than one electron at once, but there the charge +1 lies 0.03 eV higher, so near that a negative U isn't shown. (0/−1) lies 2.39 eV above the valence-band top and 4.33 eV below the conduction-band bottom.", "Counting from the valence-band top, the study from r²SCAN's energies, in HSE06's gap of 5.5 eV, has (+3/+2) at 0.73 eV; (+2/0) unsettled at 0.90 eV; (0/−1) at 1.48 eV. That puts (+3/+2) 4.72 eV and (0/−1) 3.97 eV below HSE06's conduction-band bottom. That study's energy at a charge of 0 isn't plain r²SCAN's, whose self-interaction tends to spread a carrier. The trapped hole's energy is taken from its orbital, as calculated in the same structure without that carrier. Not all of that study's levels are settled.", "At a charge of −1, it has 3 O at 1.59 Å, where Dy had 6 O at 2.28 Å (of which 3 O are now 3.23 to 3.39 Å away), and lies 1.0 Å off the site. At a charge of 0, with one unpaired electron and 88% of the atoms' spin on one O, it has 3 O at 1.59 Å, where Dy had 6 O at 2.28 Å (of which 3 O are now 3.25 to 3.32 Å away), and lies 1.1 Å off the site. At a charge of +2, with one unpaired electron and 90% of the atoms' spin on two O, it has 4 O at 1.61 to 1.87 Å, where Dy had 6 O at 2.28 Å (of which 2 O are now 2.68 to 3.20 Å away), and lies 0.9 Å off the site, and one O atom has moved 1.7 Å towards the defect's site, and two O have formed a bond of 1.30 Å.", "The defect's own relaxation in DD-RSH-CAM gained 0.24 eV at +3, 0.39 eV at +2, 0.13 eV at +1, 0.50 eV at 0 and 0.04 eV at −1. With self-interaction taken out, the study in r²SCAN traps a hole 1.48 eV from the valence-band top, at a charge of 0. Methods can differ by half an eV or more on such a carrier, even on one structure.", "At a charge of 0 the defect can capture an electron from the conduction-band bottom, which frees 4.33 eV. The atoms then move, by 3.3 amu^½ Å in mass-weighted distance, and give 1.31 eV to phonons, so the emission peaks at 3.02 eV. Of that relaxation, 0.31 eV is the correction for the cell's size, mostly for the ions' polarisation beyond it. The motion and its forces are only those within the cell. By the forces that set off that motion, the phonons' mean energy is 46 meV, and so the Huang–Rhys factor is 29. That makes the band 0.58 eV wide at half its height in the cold, and 0.68 eV at 300 K. The two states' parabolas cross 1.7 eV up, which is the classical barrier to capture without light. Any error in DD-RSH-CAM's gap passes into these energies. Stiff modes rule the phonons' mean energy, so the Huang–Rhys factor is a lower bound. This hybrid's light, as it's calculated here, wasn't checked against measurement.", "In our tests on oxides of Zn, Cd or main-group metals, DD-RSH-CAM's gap was usually wider than the measured one, in nine of them by 0.7 eV on average. So this gap may be too wide, and levels may lie nearer one edge or both than is given.", "The search can miss holes that are trapped on separate anions, and the hybrid was given a further start for them only where its notes say so, on one choice of atoms. So a state with several holes may lie lower than any here, by some tenths of an eV or more, which would move or add levels on the valence band's side.", "At a charge of +3 or +2, some of the holes are in a bond between the host's own O atoms. In DD-RSH-CAM the lowest such bond that we found in the perfect crystal, calculated likewise, has its own level (+2/0) 1.36 eV above the valence-band top. The perfect crystal wasn't tried with several such bonds, which may attract each other, so a level at which a second one forms may still be the host's.", "This Be has no valence electron left to give once the defect's charge is −1, so at +3 the further holes are on the host's atoms."]}, "run_times": ["HSE06 single point, with a search for lower states, in our DFT code, 2 runs (80 atoms): 156 to 390 s each on 8 vCPUs (AMD EPYC).", "HSE06 relaxation, with a search for lower states, in our DFT code, 7 runs (80 atoms): 262 to 2,044 s each on 8 vCPUs (AMD EPYC, Intel Xeon).", "HSE06 band edges of the host in our DFT code (40 atoms): 62 s on 16 vCPUs (AMD EPYC).", "HSE06 relaxation of the host's own cell in our DFT code (40 atoms): 125 s on 8 vCPUs (AMD EPYC).", "HSE06 band edges of the host in our DFT code (40 atoms): 200 s on 8 vCPUs (Intel Xeon).", "DD-RSH-CAM single point, with a search for lower states, in our DFT code, 2 runs (80 atoms): 202 to 574 s each on 8 vCPUs (AMD EPYC).", "DD-RSH-CAM relaxation, with a search for lower states, in our DFT code, 7 runs (80 atoms): 232 to 5,433 s each on 8 vCPUs (AMD EPYC, Intel Xeon).", "DD-RSH-CAM band edges of the host in our DFT code (40 atoms): 78 s on 16 vCPUs (AMD EPYC).", "DD-RSH-CAM relaxation of the host's own cell in our DFT code (40 atoms): 244 s on 8 vCPUs (AMD EPYC).", "DD-RSH-CAM band edges of the host in our DFT code (40 atoms): 572 s on 8 vCPUs (Intel Xeon).", "HSE06 single point of a reference in our DFT code, 2 runs (2 atoms): 10 to 31 s each on 8 vCPUs (AMD EPYC).", "r²SCAN single point, with a search for lower states, in our DFT code, 5 runs (80 atoms): 59 to 169 s each on 8 vCPUs (AMD EPYC, Intel Xeon).", "r²SCAN single point of a reference in our DFT code, 2 runs (2 atoms): 3 to 4 s each on 8 vCPUs (AMD EPYC).", "G₀W₀ of the host in our DFT code (40 atoms): 27 s on 16 vCPUs (Intel Xeon).", "G₀W₀ of a doped supercell in our DFT code (80 atoms): 79 s on 16 vCPUs (AMD EPYC)."]}